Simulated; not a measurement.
{"formula": "HfAuIn2", "space_group": "P4/mmm", "property": "plasma frequency and Fermi velocity", "method": {"name": "r²SCAN", "program": "The DFT code and BoltzTraP2 26.3.1", "known_error": "In our tests on 28 metals, its plasma frequencies missed the measured ones by 13% in the median and were mostly too high, most of all in the magnets Fe and FeSn, at 1.7 and 2.6 times the measured."}, "notes": ["BoltzTraP2 interpolated the bands from 231 irreducible k-points. The sums over the Fermi surface are at 300 K, without spin–orbit coupling. The plasma frequency is Drude's, unscreened. All electrons are taken to have one mean free path λ, which isn't calculated. Correlations that make electrons heavier are left out."], "structure": {"cell": {"a": 4.374, "c": 4.239}, "sites": [["Hf", "1a", 0, 0, 0], ["Au", "1c", 0.5, 0.5, 0], ["In", "2e", 0, 0.5, 0.5]], "relaxed_in": "r²SCAN", "starting_structure": "a calculated one from the Alexandria database"}, "values": {"plasma_frequency_eV": 5.03, "rms_fermi_velocity_1e5_m_per_s": 7.21, "resistivity_times_mean_free_path_1e-16_ohm_m2": 15.3, "lowest_plasma_frequency_eV": 4.91, "highest_plasma_frequency_eV": 5.25, "resistivity_times_mean_free_path_along_best_axis_1e-16_ohm_m2": 13.2, "resistivity_times_mean_free_path_along_worst_axis_1e-16_ohm_m2": 16.6}, "ground_state": {"method": "r²SCAN", "program": "dft", "energy_above_hull_meV_per_atom": 92, "magnetic_order": "none"}, "notes_on_the_results": {"notes": ["The plasma frequency is 4.91 eV in the ab plane and 5.25 along c, with a root mean square of 5.03. On their own k-mesh, these sums have 0.38 states per eV and atom at the Fermi level.", "The resistivity times λ is 16.6 × 10⁻¹⁶ Ω m² in the ab plane and 13.2 along c, with a harmonic mean of 15.3."]}, "run_times": {"this_property": ["r²SCAN single point with band energies, 3 runs (4 atoms, 588 k-points): from 12 s (bands at 231 k-points) to 20 s (bands at 320 k-points) on 4 vCPUs (Intel Xeon), summing to 48 s.", "BoltzTraP2, band interpolation and Boltzmann transport, 2 runs (4 atoms, 3 bands): 8 s (100 irreducible k-points) and 8 s (231 irreducible k-points) on 4 vCPUs (AMD EPYC).", "Together these used 4.3 vCPU-minutes."]}}